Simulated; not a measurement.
{"formula": "CaNi4SbP2", "space_group": "P4/mmm", "property": "plasma frequency and Fermi velocity", "method": {"name": "r²SCAN", "program": "The DFT code and BoltzTraP2 26.3.1", "known_error": "In our tests on 28 metals, its plasma frequencies missed the measured ones by 13% in the median and were mostly too high, most of all in the magnets Fe and FeSn, at 1.7 and 2.6 times the measured."}, "notes": ["BoltzTraP2 interpolated the bands from 405 irreducible k-points. The sums over the Fermi surface are at 300 K, without spin–orbit coupling. The plasma frequency is Drude's, unscreened. All electrons are taken to have one mean free path λ, which isn't calculated. Correlations that make electrons heavier are left out."], "structure": {"cell": {"a": 3.926, "c": 7.708}, "sites": [["Ca", "1a", 0, 0, 0], ["Ni", "4i", 0, 0.5, 0.2911], ["Sb", "1b", 0, 0, 0.5], ["P", "2h", 0.5, 0.5, 0.1538]], "relaxed_in": "r²SCAN", "starting_structure": "a calculated one from the Alexandria database"}, "values": {"plasma_frequency_eV": 4.42, "rms_fermi_velocity_1e5_m_per_s": 4.18, "resistivity_times_mean_free_path_1e-16_ohm_m2": 11.0, "lowest_plasma_frequency_eV": 4.3, "highest_plasma_frequency_eV": 4.47, "resistivity_times_mean_free_path_along_best_axis_1e-16_ohm_m2": 10.6, "resistivity_times_mean_free_path_along_worst_axis_1e-16_ohm_m2": 11.8}, "ground_state": {"method": "r²SCAN", "program": "dft", "energy_above_hull_meV_per_atom": 121, "magnetic_order": "none"}, "notes_on_the_results": {"notes": ["The plasma frequency is 4.47 eV in the ab plane and 4.30 along c, with a root mean square of 4.42. On their own k-mesh, these sums have 0.63 states per eV and atom at the Fermi level.", "The resistivity times λ is 10.6 × 10⁻¹⁶ Ω m² in the ab plane and 11.8 along c, with a harmonic mean of 11.0."]}, "run_times": {"this_property": ["r²SCAN single point with band energies, 2 runs (8 atoms, 384 k-points): 21 s (bands at 175 k-points) and 24 s (bands at 72 k-points) on 4 vCPUs (Intel Xeon).", "r²SCAN single point with band energies, 3 runs (8 atoms, 384 k-points): from 7 s (bands at 320 k-points) to 18 s (bands at 405 k-points) on 16 vCPUs, summing to 41 s.", "BoltzTraP2, band interpolation and Boltzmann transport, 3 runs (8 atoms, 5 bands): from 6 s (405 irreducible k-points) to 7 s (175 irreducible k-points) on 4 vCPUs (AMD EPYC), summing to 20 s.", "Together these used 15 vCPU-minutes."]}}